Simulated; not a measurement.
{"formula": "GeTe", "space_group": "Pnma", "property": "shifts of the vibrations at Γ with pressure", "method": {"name": "harmonic modes at Γ, from force constants by displacements in r²SCAN+rVV10, in cells with 1% less and more volume, with the shape and atoms relaxed", "program": "The DFT code, with our own scripts for the modes and their slopes", "known_error": "In our tests on 14 insulators without moments, half of 62 measured slopes, all under 10 cm⁻¹ per GPa, were met within 0.4, and nine in ten within 1.1."}, "notes": ["A Grüneisen parameter is −d ln ν/d ln V, and a slope is that times the frequency over the bulk modulus, both at zero pressure and 0 K.", "Under 50 cm⁻¹ neither a Grüneisen parameter nor a slope counts as a value, since a small error in the forces can change them much.", "In our tests, two codes' Grüneisen parameters differed by up to 0.15 for lines above 170 cm⁻¹, and mostly by up to 0.4 for those from 90 to 150, and none under 90 was compared. For a line near 90 cm⁻¹ that pressure softens fast, they were −5.9 and −4.4.", "Polar modes are taken at their transverse frequencies.", "The values leave out spin–orbit coupling."], "caution": "The crystal's structure or ground state is in some doubt; see the notes after the results.", "structure": {"cell": {"a": 11.815, "b": 4.14, "c": 4.635}, "sites": [["Ge", "4c", 0.1299, 0.25, 0.0945], ["Te", "4c", 0.358, 0.25, 0.9925]], "relaxed_in": "r²SCAN+rVV10", "starting_structure": "a calculated one from the Materials Project"}, "values": {"highest_mode_slope_cm-1_per_GPa": -2.8, "highest_mode_gruneisen_parameter": -0.33, "least_gruneisen_parameter_of_modes_from_50_cm-1": -1.0, "modes": [{"frequency_cm-1": 21, "symmetry": "Ag", "allowed_in": "Raman", "gruneisen_parameter": null, "slope_cm-1_per_GPa": null, "kinetic_energy_and_motion": "Te 64%, Ge 36%"}, {"frequency_cm-1": 23, "symmetry": "B3g", "allowed_in": "Raman", "gruneisen_parameter": null, "slope_cm-1_per_GPa": null, "kinetic_energy_and_motion": "Te 62%, Ge 38%"}, {"frequency_cm-1": 48, "symmetry": "B1u", "allowed_in": "infrared", "gruneisen_parameter": null, "slope_cm-1_per_GPa": null, "kinetic_energy_and_motion": "Te 64%, Ge 36%"}, {"frequency_cm-1": 54, "symmetry": "B2g", "allowed_in": "Raman", "gruneisen_parameter": 3.7, "slope_cm-1_per_GPa": 9.0, "kinetic_energy_and_motion": "Te 61%, Ge 39%"}, {"frequency_cm-1": 58, "symmetry": "Ag", "allowed_in": "Raman", "gruneisen_parameter": -0.1, "slope_cm-1_per_GPa": -0.4, "kinetic_energy_and_motion": "Te 55%, Ge 45%"}, {"frequency_cm-1": 63, "symmetry": "Au", "allowed_in": "neither Raman nor infrared", "gruneisen_parameter": -0.3, "slope_cm-1_per_GPa": -1.0, "kinetic_energy_and_motion": "Te 56%, Ge 44%"}, {"frequency_cm-1": 65, "symmetry": "B1g", "allowed_in": "Raman", "gruneisen_parameter": -0.2, "slope_cm-1_per_GPa": -0.5, "kinetic_energy_and_motion": "Te 54%, Ge 46%"}, {"frequency_cm-1": 70, "symmetry": "B3u", "allowed_in": "infrared", "gruneisen_parameter": -0.5, "slope_cm-1_per_GPa": -1.4, "kinetic_energy_and_motion": "Te 61%, Ge 39%"}, {"frequency_cm-1": 78, "symmetry": "B2g", "allowed_in": "Raman", "gruneisen_parameter": 0.1, "slope_cm-1_per_GPa": 0.2, "kinetic_energy_and_motion": "Te 66%, Ge 34%"}, {"frequency_cm-1": 135, "symmetry": "B3g", "allowed_in": "Raman", "gruneisen_parameter": -0.9, "slope_cm-1_per_GPa": -5.7, "kinetic_energy_and_motion": "Ge 62%, Te 38%; stretches Ge–Te"}, {"frequency_cm-1": 136, "symmetry": "B2u", "allowed_in": "infrared", "gruneisen_parameter": -1.0, "slope_cm-1_per_GPa": -6.1, "kinetic_energy_and_motion": "Ge 64%, Te 36%; stretches Ge–Te"}, {"frequency_cm-1": 142, "symmetry": "Au", "allowed_in": "neither Raman nor infrared", "gruneisen_parameter": -0.3, "slope_cm-1_per_GPa": -1.9, "kinetic_energy_and_motion": "Ge 56%, Te 44%; stretches Ge–Te"}, {"frequency_cm-1": 144, "symmetry": "B1g", "allowed_in": "Raman", "gruneisen_parameter": -0.2, "slope_cm-1_per_GPa": -1.2, "kinetic_energy_and_motion": "Ge 54%, Te 46%; stretches Ge–Te"}, {"frequency_cm-1": 161, "symmetry": "B1u", "allowed_in": "infrared", "gruneisen_parameter": -0.5, "slope_cm-1_per_GPa": -3.8, "kinetic_energy_and_motion": "Ge 67%, Te 33%; stretches Ge–Te"}, {"frequency_cm-1": 163, "symmetry": "Ag", "allowed_in": "Raman", "gruneisen_parameter": -0.7, "slope_cm-1_per_GPa": -4.8, "kinetic_energy_and_motion": "Ge 58%, Te 42%; stretches Ge–Te"}, {"frequency_cm-1": 165, "symmetry": "Ag", "allowed_in": "Raman", "gruneisen_parameter": 0.5, "slope_cm-1_per_GPa": 3.7, "kinetic_energy_and_motion": "Ge 61%, Te 39%; stretches Ge–Te"}, {"frequency_cm-1": 166, "symmetry": "B1u", "allowed_in": "infrared", "gruneisen_parameter": 0.3, "slope_cm-1_per_GPa": 1.9, "kinetic_energy_and_motion": "Ge 61%, Te 39%; stretches Ge–Te"}, {"frequency_cm-1": 166, "symmetry": "B3u", "allowed_in": "infrared", "gruneisen_parameter": -0.4, "slope_cm-1_per_GPa": -3.2, "kinetic_energy_and_motion": "Ge 60%, Te 40%; stretches Ge–Te"}, {"frequency_cm-1": 171, "symmetry": "B2g", "allowed_in": "Raman", "gruneisen_parameter": -0.36, "slope_cm-1_per_GPa": -2.8, "kinetic_energy_and_motion": "Ge 61%, Te 39%; stretches Ge–Te"}, {"frequency_cm-1": 179, "symmetry": "B3u", "allowed_in": "infrared", "gruneisen_parameter": -0.43, "slope_cm-1_per_GPa": -3.4, "kinetic_energy_and_motion": "Ge 64%, Te 36%; stretches Ge–Te"}, {"frequency_cm-1": 187, "symmetry": "B2g", "allowed_in": "Raman", "gruneisen_parameter": -0.33, "slope_cm-1_per_GPa": -2.8, "kinetic_energy_and_motion": "Ge 65%, Te 35%; stretches Ge–Te"}], "bulk_modulus_GPa": 22, "percent_change_of_axes_for_1_percent_of_volume": {"a": 0.38, "b": -0.01, "c": 0.63}}, "measured": ["Measured on GeTe (rhombohedral, R3m): bulk modulus 38.7 GPa (ceramic, 300 K, derived from ultrasonic sound velocities).", "Measured on GeTe (R3m): bulk modulus 49.9 GPa.", "Measured on GeTe (R3m): bulk modulus 36.7 GPa (resonant ultrasound spectroscopy at room temperature)."], "ground_state": {"method": "r²SCAN+rVV10", "program": "dft", "energy_above_hull_meV_per_atom": 57, "magnetic_order": "none"}, "notes_on_the_results": {"notes": ["A separate calculation of its harmonic spectrum, by frozen waves, found no imaginary mode at its own wavevectors.", "The remaining notes are on the crystal's structure and ground state.", "Started from a learned potential's guess instead, DFT relaxes the crystal into another form, with space group Pnma and 26.71 Å³ per atom, which is 15 meV per atom lower.", "The crystal lies 57 meV per atom above another structure of this formula, one from Alexandria in space group R-3m.", "Another structure of this formula, one from the Materials Project in space group R3m, lies 32 meV per atom below the crystal.", "In r²SCAN+rVV10, a gap as narrow as this crystal's is often half the real one, or less."]}, "run_times": {"this_property": ["r²SCAN+rVV10 relaxation in a fixed cell, 8 runs (8 atoms, 168 k-points): from 6 s (1 step) to 19 s (6 steps) on 16 vCPUs (AMD EPYC), summing to 84 s.", "r²SCAN+rVV10 finite-difference Γ-point phonons with their ground state, 4 runs (8 atoms): from 67 s (168 k-points) to 3.4 min (660 k-points) on 16 vCPUs (AMD EPYC), summing to 10 min.", "Together these used 3.1 vCPU-hours."]}}